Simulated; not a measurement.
{"material": "amorphous Sb₅₃Te₂₆Se₂₁", "nominal_atomic_percent": {"Sb": 53.0, "Se": 21.0, "Te": 26.0}, "how_its_cells_were_made": "A learned potential (a NEP) cooled 6 melts of about 100 atoms (starting temperature 1200 K) at 0.7 to 6.3 K/ps, under 0.3 GPa, and another, PET-MAD, annealed them. VASP, in r²SCAN+rVV10 without spin, then relaxed each glass's atoms and volume at 0 K. The melts were cooled under a load, which was chosen to bring six trial glasses near their measured densities. So fast a quench leaves more disorder than a real glass has, and the composition may really crystallise or unmix.", "cell": "Number 6 of 6. One cell's values scatter about the glass's.", "atoms_in_the_cell": {"Sb": 54, "Se": 21, "Te": 26}, "structure": {"method": "A learned potential's quench, last relaxed in r²SCAN+rVV10 by our DFT code.", "cubic_cell_side_angstrom": 14.896, "positions_angstrom": {"Sb": [[12.93, 13.43, 9.3], [4.36, 3.74, 2.52], [9.91, 10.92, 14.74], [2.83, 11.19, 10.02], [5.14, 2.31, 4.94], [12.0, 0.84, 5.24], [6.3, 10.44, 0.25], [0.75, 9.1, 10.4], [14.34, 10.51, 12.58], [13.48, 3.41, 11.72], [9.06, 14.04, 13.28], [14.39, 14.85, 3.6], [12.63, 11.88, 0.26], [8.9, 2.72, 6.65], [12.52, 9.9, 2.88], [0.81, 9.12, 14.86], [7.91, 4.54, 0.72], [5.6, 13.07, 9.85], [0.71, 6.48, 3.08], [8.11, 7.14, 4.22], [10.9, 8.74, 13.12], [13.68, 5.74, 7.45], [8.21, 7.88, 12.31], [5.18, 2.45, 11.82], [12.05, 13.84, 13.01], [11.95, 9.23, 8.44], [7.03, 9.0, 7.58], [12.01, 14.06, 2.1], [5.5, 14.33, 4.77], [11.74, 2.89, 7.31], [9.75, 2.2, 0.36], [2.44, 14.78, 7.72], [10.31, 6.2, 1.14], [11.59, 4.92, 3.49], [2.75, 5.59, 14.73], [4.52, 9.2, 11.33], [13.69, 5.92, 13.28], [3.35, 10.1, 7.35], [8.32, 11.29, 3.44], [6.48, 5.42, 9.07], [14.31, 12.57, 5.38], [0.17, 4.34, 0.41], [3.25, 0.64, 0.09], [8.33, 14.07, 9.89], [3.12, 11.87, 1.85], [8.8, 5.07, 12.58], [0.5, 2.04, 13.44], [2.43, 5.1, 10.09], [1.8, 3.95, 6.41], [10.33, 5.1, 10.05], [9.01, 11.38, 9.28], [0.74, 8.71, 5.02], [1.52, 12.57, 12.61], [9.46, 14.79, 7.18]], "Se": [[8.94, 7.05, 9.19], [2.78, 3.53, 12.24], [0.13, 10.7, 3.17], [14.4, 4.13, 5.26], [14.02, 14.58, 7.24], [11.02, 12.1, 7.69], [10.14, 5.95, 5.43], [5.69, 11.14, 6.87], [2.75, 7.47, 1.73], [4.72, 7.96, 9.03], [8.97, 1.69, 12.78], [9.55, 9.4, 1.91], [10.71, 2.46, 3.47], [13.74, 7.78, 1.07], [8.05, 14.02, 4.91], [6.19, 5.32, 11.68], [4.16, 3.75, 8.77], [1.6, 7.35, 13.06], [11.43, 4.7, 14.18], [3.75, 10.63, 14.54], [6.2, 7.07, 5.98]], "Te": [[5.25, 0.26, 7.72], [6.64, 7.69, 14.72], [3.21, 5.5, 4.52], [0.11, 3.51, 9.32], [1.37, 6.89, 7.5], [0.33, 14.61, 11.1], [14.42, 10.61, 8.35], [2.4, 12.53, 5.94], [0.98, 13.38, 0.52], [12.76, 1.16, 14.56], [4.39, 14.49, 11.98], [12.89, 8.08, 5.42], [1.9, 2.2, 2.01], [5.72, 9.98, 3.03], [11.21, 10.72, 11.06], [8.17, 3.04, 9.36], [2.37, 1.3, 5.18], [5.13, 13.88, 1.61], [12.9, 7.12, 10.13], [11.34, 1.06, 9.49], [8.71, 14.55, 1.2], [6.75, 10.89, 11.66], [11.34, 12.25, 4.21], [5.59, 2.38, 14.64], [7.29, 4.28, 3.48], [9.14, 9.66, 5.6]]}}, "density": {"method": "The volume that VASP's r²SCAN+rVV10 gave after the learned potential's quench.", "known_error": "It was about 4% under the measured density in 32 chalcogenide glasses and films.", "g_per_cm3": 5.8}, "thermal_conductivity": {"method": "Calculated by the harmonic theory of Allen and Feldman, in r²SCAN+rVV10 without spin, by our plane-wave PAW DFT code. That relaxed the cell's atoms again at its volume, to 0.003 eV/Å, and found its force constants by perturbation theory, at 300 eV and Γ. They were interpolated to 4×4×4 wavevectors. The long-ranged forces of the Born charges are left out in this cell, where the filled and empty levels at that k-point, which may be a defect's, lie within 0.5 eV, and the levels there are smeared by 0.05 eV. A mode's diffusivity sums its couplings to the others by the heat flux, and we gave that sum's delta function a Gaussian's standard deviation of 0.29 meV, which is four spacings of the lower half of the modes. The modes have Bose–Einstein statistics, and the structure is frozen at every temperature. Anharmonicity, the long free paths of sound waves, any electrons' heat and a film's interfaces are left out.", "known_error": "It usually reads low, and it failed its check on changes. For about 35 chalcogenide glasses and films at room temperature, it gave a median of about 0.75 of the measured value, and 0.6 to 1.15 for eight in ten. Most bulk selenides read about 0.7, as did Ge₂Sb₂Te₅, the best-measured film, while one laboratory's films and two Te-rich glasses mostly read high. It followed the changes among bulk Ge–Ga–Se glasses, but among like tellurides it did worse than assuming none. Other temperatures are unchecked, and many such glasses soften or crystallise below 600 K.", "at_300_k_w_per_m_k": 0.186, "along_x_y_and_z_at_300_k_w_per_m_k": [0.188, 0.183, 0.187], "by_temperature_w_per_m_k": {"100 K": 0.174, "150 K": 0.181, "200 K": 0.184, "250 K": 0.185, "300 K": 0.186, "400 K": 0.187, "500 K": 0.187, "600 K": 0.187}}, "notes_on_the_results": {"remarks": ["3 of the 6 melts showed Bragg peaks at first, and ended amorphous only when cooled again, faster."]}, "run_times": ["r²SCAN+rVV10 relaxation, perturbation theory and Allen–Feldman sums in our DFT code (101 atoms): 3,618 s on 16 vCPUs (AMD EPYC)."]}